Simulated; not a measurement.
{"reaction": "Ga(guan) → Ga + guan", "what": "Loss of guan from (N,N'-diisopropyl-2-dimethylamidoguanidinato)gallium as a radical, in the gas", "ligands": {"guan": "N,N'-diisopropyl-2-dimethylamidoguanidinato"}, "about": "Each species is calculated as one uncharged molecule in vacuum, in its lowest form found, whatever its form in a real solid, liquid or vapour. Molecules are chosen to fill series, and some have never been made.", "series": ["Loss of guan from M(guan) as a radical, in the gas", "Loss of X from GaX as a radical, in the gas"], "method": {"program": "The DFT code, in Gaussian basis sets, with all electrons and scalar relativity (X2C).", "structures": "Shapes, conformers and spins were searched with the learned potential OrbMol-v2. The lowest few of each spin were then relaxed in PBE0-D3(BJ), which also gave the harmonic vibrations. That used x2c-TZVPPall on C and H, and the energies' basis on other atoms.", "energies": "Single points on those structures, each with a search for lower electronic states, in x2c-TZVPPall (quadruple zeta from K on) with added diffuse functions, and with no counterpoise correction. Open shells are unrestricted, and so is a singlet where that lowers it. Each species has the spin that is lowest in ωB97M-V, which is the main method. ωB97M(2) is a double hybrid.", "CCSD(T)": "On restricted Hartree–Fock orbitals, in x2c-TZVPPall, plus MP2's change on going to x2c-QZVPPall with added diffuse functions. Hf to Hg instead have cc-pwCVTZ-PP and cc-pwCVQZ-PP, with core potentials. The valence is correlated, with any shells just under it, and the rest is frozen. It isn't extrapolated to a complete basis. Where CCSD(T)'s reference wasn't Hartree–Fock's lowest determinant, both runs of MP2 kept that reference, by maximum overlap. ", "thermal_terms": "An ideal gas at 1 bar, of rigid rotors with PBE0-D3(BJ)'s unscaled harmonic vibrations. The entropy of modes under about 100 cm⁻¹ is damped by Grimme's formula. Only one conformer counts, so entropies and free energies of floppy molecules are rough. All the methods share these terms, and the spin–orbit shift.", "charges_and_bond_orders": "Intrinsic charges and spin populations come from the DFT code's own form of intrinsic atomic orbitals, and bond orders are Wiberg–Mayer indices in similar orbitals.", "spin_orbit_coupling": "Only degenerate radicals' first-order lowering is counted, from their PBE0 orbitals, or for a free atom from the DFT code's built-in PBE atom."}, "check_against_measurements": "This reaction counts as unchecked, as the check had too few cases like it. On 36 measured main-group bond enthalpies (nearly all to H, halogens or alkyls, and none of them to Ga or In), ωB97M-V is off by a mean of 10 kJ/mol (3.1%), and passes the marks that were set beforehand.", "check_of_the_search": "Of 139 random reactions that were searched again, with 2.5 times the effort and other random starts, 0 of 263 species and 2 of 32 saddles came out over 4 kJ/mol lower. The largest fall in a barrier was 41 kJ/mol (13%). The reaction enthalpies moved by a mean of 0.1 kJ/mol (0.04%). That leaves out 1 whose repeat hadn't ended.", "doubts": ["Some of these results are doubtful; see the notes after them."], "products_less_reactants": {"enthalpy_at_298_K_kJ_per_mol": {"ωB97M-V": 357.8, "PBE0-D3(BJ)": 351.7, "r²SCAN-D4": 350.4, "ωB97M(2)": 367.8, "CCSD(T)": 363.9}, "agreement": "The 5 values agree on its sign. They span 17 kJ/mol, or 5% of ωB97M-V's.", "its_parts_kJ_per_mol": {"ωB97M-V electronic energy": 370.1, "spin–orbit shift": -7.1, "PBE0-D3(BJ) zero-point energy": -7.3, "heating to 298 K": 2.2}, "PBE0-D3(BJ)_entropy_at_298_K_J_per_mol_K": 139, "ωB97M-V_Gibbs_energy_at_1_bar_kJ_per_mol": {"298 K": 316, "500 K": 287, "700 K": 257}, "D3(BJ)_dispersion's_part_of_PBE0's_value_kJ_per_mol": 14.9}, "the_broken_bond_in_PBE0-D3(BJ)": {"ligand": "guan", "binds": "by 2 of its 2 possible donor atoms", "distances_Å": {"Ga–N": [2.114, 2.114]}, "sum_of_those_bonds'_orders": 1.1, "ligand's_intrinsic_charge_e": -0.25, "ligand's_Bader_charge_e": -0.61, "electronic_energy_to_part_the_unrelaxed_fragments_kJ_per_mol": 435, "their_relaxation_afterwards_kJ_per_mol": {"the rest": 0, "the ligand": -73}}, "ceilings_on_the_rate": {"method": "A rough ceiling, as no path was searched: the equilibrium constant, times the rate at which the two products would rejoin if every collision of hard spheres 5 Å across did so, and at most kT/h. A barrier to rejoining, a change of spin or the need to line up makes the real rate lower, perhaps by powers of ten. It's the forward rate alone, in the high-pressure limit, so a small molecule at a reactor's pressure can be far slower, and a surface far faster. The rates aren't checked against measurements, and an error of 10 kJ/mol changes one 8-fold at 300 °C. The methods share their entropies, whose error can be tenfold too, and isn't in the spread.", "200 °C": {"log10_of_the_rate_per_s": {"ωB97M-V": -22.4, "PBE0-D3(BJ)": -21.7, "r²SCAN-D4": -21.6, "ωB97M(2)": -23.5, "CCSD(T)": -23.1}, "spread_across_methods_in_powers_of_ten": 1.9, "in_ωB97M-V": {"set_by": "the products' parting", "ΔH_kJ_per_mol": 359, "log10_of_the_prefactor_of_exp(−ΔH/RT)_per_s": 17.2}}, "300 °C": {"log10_of_the_rate_per_s": {"ωB97M-V": -15.5, "PBE0-D3(BJ)": -14.9, "r²SCAN-D4": -14.8, "ωB97M(2)": -16.4, "CCSD(T)": -16.0}, "spread_across_methods_in_powers_of_ten": 1.6, "in_ωB97M-V": {"set_by": "the products' parting", "ΔH_kJ_per_mol": 359, "log10_of_the_prefactor_of_exp(−ΔH/RT)_per_s": 17.3}}, "400 °C": {"log10_of_the_rate_per_s": {"ωB97M-V": -10.6, "PBE0-D3(BJ)": -10.1, "r²SCAN-D4": -10.0, "ωB97M(2)": -11.4, "CCSD(T)": -11.1}, "spread_across_methods_in_powers_of_ten": 1.4, "in_ωB97M-V": {"set_by": "the products' parting", "ΔH_kJ_per_mol": 360, "log10_of_the_prefactor_of_exp(−ΔH/RT)_per_s": 17.3}}}, "species": [{"species": "Ga(guan)", "name": "(N,N'-diisopropyl-2-dimethylamidoguanidinato)gallium", "formula": "C9H20GaN3", "spin": "singlet", "spins_tried": ["singlet", "triplet"], "starts_relaxed": {"by the learned potential": 38, "by DFT, until clearly higher": 3}, "in_PBE0-D3(BJ)": {"bonds_to_the_centre": [{"ligand": "guan", "count": 1, "binds": "by 2 of its 2 possible donor atoms", "distances_Å": {"Ga–N": [2.114, 2.114]}, "sum_of_those_bonds'_orders": 1.1, "ligand's_intrinsic_charge_e": -0.25}], "angles_degrees": {"N–Ga–N": [63]}, "centre's_charge_e": {"intrinsic": 0.25, "Bader": 0.61}, "dipole_moment_D": 3.98, "highest_filled_level_eV": -5.43, "orbital_gap_eV": 4.74, "zero_point_energy_kJ_per_mol": 759.7, "entropy_at_298_K_J_per_mol_K": 542, "strongest_harmonic_infrared_bands_[cm⁻¹,km/mol]": [[1218, 114], [1524, 436], [1582, 419], [3012, 116], [3123, 136]], "atoms_Å": "Ga 0.000 0.000 0.000; C -0.679 -3.286 -0.988; C -0.358 -2.399 -2.179; C 1.051 -2.674 -2.692; N -0.539 -1.019 -1.772; C -0.220 0.035 -2.528; N -0.313 0.058 -3.895; C 0.650 0.757 -4.706; C -1.252 -0.766 -4.606; N 0.196 1.074 -1.811; C -0.002 2.456 -2.191; C 1.282 3.245 -1.983; C -1.142 3.058 -1.377; H 0.013 -3.089 -0.166; H -0.598 -4.341 -1.255; H -1.691 -3.094 -0.627; H -1.063 -2.668 -2.976; H 1.289 -2.055 -3.558; H 1.785 -2.457 -1.911; H 1.163 -3.721 -2.983; H 1.137 0.055 -5.392; H 1.415 1.197 -4.071; H 0.188 1.548 -5.305; H -1.677 -0.190 -5.433; H -2.064 -1.054 -3.942; H -0.795 -1.671 -5.024; H -0.286 2.521 -3.247; H 1.588 3.188 -0.936; H 2.096 2.842 -2.587; H 1.146 4.297 -2.243; H -1.310 4.104 -1.644; H -2.069 2.506 -1.545; H -0.910 3.014 -0.310"}}, {"species": "Ga", "name": "gallium atom", "formula": "Ga", "spin": "doublet", "⟨S²⟩_in_ωB97M-V": 0.753, "spins_tried": ["doublet", "quartet"], "in_PBE0-D3(BJ)": {"centre's_intrinsic_spin_population": 1.0, "dipole_moment_D": 0.0, "highest_filled_level_eV": -3.76, "orbital_gap_eV": 1.87, "zero_point_energy_kJ_per_mol": 0.0, "entropy_at_298_K_J_per_mol_K": 169, "atoms_Å": "Ga 0.000 0.000 0.000"}}, {"species": "guan", "name": "the neutral radical of the N,N'-diisopropyl-2-dimethylamidoguanidinato ligand", "formula": "C9H20N3", "smiles": "CC(C)[N]C(=NC(C)C)N(C)C", "spin": "doublet", "⟨S²⟩_in_ωB97M-V": 0.786}], "notes_on_the_results": {"doubts": ["The DFT code warned of guan in CCSD(T) (reference not lowest), so that method's value is less sure."]}, "run_times": ["search over shapes, conformers and spins, with the learned potential OrbMol-v2, 2 runs (32 to 33 atoms): 197 to 256 s each on 4 vCPUs (AMD EPYC).", "PBE0-D3(BJ) relaxations and vibrations, in the DFT code, 2 runs (32 to 33 atoms): 231 to 501 s each on 16 vCPUs (AMD EPYC).", "single points in four functionals, with PBE0's charges and bond orders, in the DFT code, 2 runs (32 to 33 atoms): 90 to 307 s each on 16 vCPUs (AMD EPYC).", "PBE0-D3(BJ) relaxations and vibrations, in the DFT code (1 atoms): 8 s on 4 vCPUs (AMD EPYC).", "single points in four functionals, with PBE0's charges and bond orders, in the DFT code (1 atoms): 12 s on 4 vCPUs (AMD EPYC).", "CCSD(T) in a triple-zeta basis, and MP2 in a quadruple-zeta one, in the DFT code, 2 runs (32 to 33 atoms): 90 to 435 s each on one H200.", "CCSD(T) in a triple-zeta basis, and MP2 in a quadruple-zeta one, in the DFT code (1 atoms): 7 s on 4 vCPUs (AMD EPYC).", "CCSD(T) in a triple-zeta basis, and MP2 in a quadruple-zeta one, in the DFT code (32 atoms): 495 s on one H100.", "PBE0-D3(BJ) single points of the two unrelaxed fragments, in the DFT code (32 atoms): 32 s on 8 vCPUs (AMD EPYC)."]}